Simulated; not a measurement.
{"formula": "YAl3", "space_group": "P6_3/mmc", "property": "a structure, formation energy and energy above competing phases from up to four learned potentials", "method": {"name": "a look by learned potentials, starting from the crystal as relaxed in r²SCAN", "program": "UPET 0.3.1; MACE 0.3.16; ASE 3.30", "run_in": "the learned potential PET-MAD", "as_run": ["Learned potentials relaxed the crystal again, with its symmetry kept, so the structure and all values here come from their relaxations and not from DFT's. They give no moments and no gap. This is PET-MAD's structure."], "in_general": "Up to four learned potentials, and not DFT, relax the crystal, its elements and its likeliest competing phases: PET-MAD 1.6 and PET-OMATPES, which learned r²SCAN, and PET-OMat and MACE-MPA-0, which learned PBE. The first that suits it gives the values. None has dispersion or tells magnetic orders apart. For nine in ten dense, nonmagnetic crystals, volume was within 1% of r²SCAN's, and energy above competing phases within 25 meV per atom. ASE relaxes each structure, and our own scripts compare their energies. A gas is taken as a solid, with a fixed correction to r²SCAN's gas in the potentials that learned that functional."}, "notes": ["potential | learned from | space group | volume (Å³ per atom) | formation energy (eV per atom) | height above the lowest mixture (meV per atom) | height above the formula's lowest other listed structure (meV per atom)", "Fixed settings of the potentials' relaxations of a crystal and its competing phases, unless a run says otherwise: BFGS moves the atoms and the cell together, in steps of up to 0.15 Å, until the forces are under 0.003 eV/Å or ten energies in a row lie within 0.04 meV per atom. It stops after 300 steps, or fewer in a cell of over 20 atoms, and has then settled only if its energy moved by under 2 meV per atom in the last fifth of those steps."], "values": {"volume_in_a_learned_potential_at_its_own_relaxed_structure_in_Å³_per_atom": 19.58, "formation_energy_in_a_learned_potential_at_its_own_relaxed_structures_in_eV_per_atom": -0.467, "energy_above_competing_phases_in_a_learned_potential_at_its_own_relaxed_structures_in_meV_per_atom": -25}, "structure": {"cell": {"a": 6.287, "c": 4.589}, "sites": [["Y", "2c", "1/3", "2/3", 0.25], ["Al", "6h", 0.8553, 0.7106, 0.25]], "relaxed_in": "r²SCAN", "starting_structure": "a calculated one from the Materials Project"}, "notes_on_the_results": {"notes": ["Learned potentials relaxed the crystal again, with its symmetry kept, so the structure and all values here come from their relaxations and not from DFT's. They give no moments and no gap. This is PET-MAD's structure.", "Relaxed YAl₃: space group P6_3/mmc, 8 atoms in the primitive cell, 19.58 Å³ per atom, 3.60 g/cm³", "{\"group\": \"P6_3/mmc\", \"cell\": {\"a\": 6.265, \"c\": 4.606}, \"sites\": [[\"Y\", \"2c\", \"1/3\", \"2/3\", 0.25], [\"Al\", \"6h\", 0.8542, 0.7084, 0.25]]}", "Neighbours: Y has 12 Al (6 at 3.07 and 6 at 3.14 Å) [anticuboctahedron]. Al has 6 Al (2 at 2.74 and 4 at 2.79 Å) and 4 Y (2 at 3.07 and 2 at 3.14 Å).", "PET-MAD | r²SCAN | P6_3/mmc | 19.58 | −0.467 | −25 | −15", "PET-OMATPES | r²SCAN | P6_3/mmc | 19.58 | −0.465 | −27 | −3", "PET-OMat | PBE | P6_3/mmc | 19.73 | −0.435 | −12 | 0", "MACE-MPA-0 | PBE | P6_3/mmc | 19.51 | −0.443 | −25 | 1", "Each potential's energies are on its own scale. It relaxed the elements too, and the listed phases that were likeliest to compete: 4 compounds of other formulas and 2 other structures of this formula. In PET-MAD the energy above these competing phases is −25 meV per atom, which is the height above the mixture.", "In PET-MAD, the lowest mixture is 70% Y₃Al₁₁ (structure by analogy, space group Immm) and 30% YAl₂ (from the Materials Project, space group Fd-3m), by atoms. In PET-OMATPES, PET-OMat and MACE-MPA-0, it is 62% YAl₄ (structure by analogy, space group Imma) and 38% YAl₂ (from the Materials Project, space group Fd-3m), by atoms. In each potential, the formula's lowest other listed structure is YAl₃ (from the Materials Project, space group R-3m).", "Relaxing the crystal took 11 steps in PET-MAD, 7 steps in PET-OMATPES (from PET-MAD's result), 11 steps in PET-OMat and 11 steps in MACE-MPA-0."]}, "run_times": {"this_calculation": ["The learned potentials MACE-MPA-0, PET-MAD, PET-OMat and PET-OMATPES, relaxation in each, 11 runs: from 16 s (1 atom) to 42 s (16 atoms) on 4 vCPUs, summing to 5.7 min."]}}